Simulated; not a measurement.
{"formula": "GeSi", "space_group": "P-3m1", "property": "Bader charges", "method": {"name": "r²SCAN, with Bader's analysis of the density", "program": "our DFT code", "known_error": "In our tests on over 100 crystals, our DFT code's and VASP's mean charges of an element differed by 0.01 e in the median, and by about 0.3 e at most, in perchlorates, where our DFT code's match a calculation with all the electrons."}, "notes": ["A Bader charge is not an oxidation state: in a salt it's usually smaller, and in an alloy it also counts how the atoms share the space.", "Our own script averages the atoms' charges, and gives any maximum of the density on a bond between two like atoms of a non-metal or metalloid to those atoms."], "caution": "The crystal's structure or ground state is in some doubt; see the notes after the results.", "values": {"mean_charges_e": {"Ge": -0.09, "Si": 0.09}, "mean_basin_volumes_Å3": {"Ge": 22.2, "Si": 20.6}}, "structure": {"cell": {"a": 3.908, "c": 6.463}, "sites": [["Ge", "2d", "1/3", "2/3", 0.0677], ["Si", "2d", "1/3", "2/3", 0.4413]], "relaxed_in": "r²SCAN", "starting_structure": "a calculated one from the Alexandria database"}, "ground_state": {"method": "r²SCAN", "program": "our DFT code", "energy_above_hull_meV_per_atom": 27, "magnetic_order": "none"}, "notes_on_the_results": {"notes": ["The remaining notes are on the crystal's structure and ground state.", "Another structure of this formula, one from the Materials Project in space group P2_1, lies 19 meV per atom below the crystal.", "In r²SCAN, a gap as narrow as this crystal's is often half the real one, or less."]}, "run_times": {"this_property": ["Our DFT code, r²SCAN single point with Bader charges (4 atoms, 450 k-points): 7 s on 4 vCPUs (AMD EPYC)."]}}